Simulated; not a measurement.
{"material": "amorphous La₀.₇Y₀.₃O₁.₂₉N₀.₁₄ on SiGe₃", "family": "amorphous insulators on silicon, germanium and other cubic channels", "design": {"channel": "SiGe3", "host": "La", "guest": "Y", "share": 0.3, "nitrogen": 0.1}, "what": "one periodic stack of amorphous La₀.₇Y₀.₃O₁.₂₉N₀.₁₄ and SiGe₃(001), with two interfaces", "formula": "La32Y14Ge64N8O73Si24", "method": "A stack is periodic, with two abrupt interfaces on SiGe₃(001), and has no native oxide, interlayer, hydrogen or fixed charge. The insulator has just enough extra anions to take the electrons of the faces' cut bonds. The channel is an unstrained, ordered cell of eight atoms, and not a random alloy. The insulator was melted and quenched between the faces by the learned potential PET-MAD, with every mass set to 25 u, under restraints that keep the channel whole, its back bonds free of anions, the anions apart and the film unpolarised. Then r²SCAN relaxed it for up to about eight steps at one k-point, with the channel's inner planes held, and lined up the two sides by the potentials at their atoms. The insulator's edges are medians over 6 cells of the glass alone, which PET-MAD quenched and r²SCAN relaxed. They are from PBE0 with 1/ε∞ of exact exchange, in one snapshot of PET-MAD's zero-point and 300 K vibrations. The channel's edges are HSE06's at r²SCAN's lattice, with the valence edge raised as spin–orbit coupling raises r²SCAN's. The code is our DFT code, but for the channel's lattice and spin–orbit shift and the glass's ε∞, which are VASP's.", "check_against_measurements": {"summary": "This method failed its check, against internal photoemission from one group on 12 channels and photoemission from seven groups on silicon. Between channels, a change in the insulator's conduction edge over the channel's valence edge was 0.68 eV off (root mean square), where 0.5 was allowed and predicting no change gives 0.70. A change of insulator was 0.69 eV off for electrons, against 0.64, and 0.87 for holes, against 0.92. Without silica, both were about twice as far off as predicting no change. Against internal photoemission, the conduction edges of insulators other than silica lay 0.5 eV too low on silicon, on average, and 0.5 eV too high on germanium. Barriers for holes were 0.7 eV too high on average, and Al₂O₃'s and HfO₂'s on silicon 0.9 to 2.3 eV too high. Nine of the alloy channels weren't compared, SiGe among them. The channel's gap, which the barrier for electrons subtracts, is unchecked, as are the density, the permittivity and the bonds.", "properties": {}}, "caveats": ["The potential feels no long-range field, and it sets where the ions near the interface end up, and so the interface's dipole. Melting eight pairs again in r²SCAN moved their mean barriers by up to 0.7 eV, and the standard errors leave that out.", "A stack has a gap if r²SCAN gives it over 0.3 eV at its one k-point. The others are averaged in, and the mean is unsound if they are the majority.", "By our own rule, a cell is partly crystallised if its cations' strongest Bragg peak is over half a perfect crystal's. Glassy ones have 0.15 to 0.4 of it, and some lie between.", "The hybrid's gaps of these glasses can miss those of real films by about 2 eV either way. Silica's is 9.9 eV against a measured 8.9 (Afanas'ev and Stesmans, 2000)."], "this_stack": {"electron_barrier_ev": 1.296, "hole_barrier_ev": 1.531, "r2scan_gap_at_one_k_point_ev": 0.95}, "mean_of_all_stacks": {"electron_barrier_ev": 1.809, "hole_barrier_ev": 1.017, "percent_with_a_gap": 50.0}, "partly_crystallised": false, "strongest_bragg_peak_of_the_cations": 0.337, "mean_atom_of_the_channel_faces": {"bonds_to_insulator_anions": 2.0, "bonds_to_insulator_cations": 0.0, "bonds_along_the_face": 0.0, "share_with_under_four_bonds": 0.062}, "largest_force_left_ev_angstrom": 0.218, "quench_ps": 13.8, "structure_from_learned_potential": {"lattice_angstrom": [[11.229, 0.0, 0.0], [0.0, 11.229, 0.0], [0.0, 0.0, 33.391]], "sites_fractional": [["Ge", 0.0243, 0.0089, 0.422], ["Ge", 0.2982, 0.3045, 0.4259], ["Ge", 0.0174, 0.5242, 0.4181], ["Ge", 0.2371, 0.7199, 0.4101], ["Ge", 0.4969, 0.0092, 0.4266], ["Ge", 0.7178, 0.2301, 0.4321], ["Ge", 0.517, 0.4947, 0.4075], ["Ge", 0.72, 0.7092, 0.4227], ["Ge", 0.3674, 0.13, 0.3815], ["Ge", 0.3769, 0.612, 0.3689], ["Ge", 0.8664, 0.1206, 0.3868], ["Ge", 0.8673, 0.6215, 0.376], ["Si", 0.1351, 0.3791, 0.382], ["Si", 0.1278, 0.877, 0.376], ["Si", 0.6412, 0.3594, 0.3749], ["Si", 0.6229, 0.8736, 0.3843], ["Si", 0.2504, 0.0033, 0.3371], ["Si", 0.2432, 0.4911, 0.334], ["Si", 0.7476, 0.9955, 0.3405], ["Si", 0.7503, 0.4941, 0.335], ["Ge", 0.9996, 0.2498, 0.3416], ["Ge", 0.9981, 0.7518, 0.3365], ["Ge", 0.5001, 0.2455, 0.3369], ["Ge", 0.5036, 0.7573, 0.3368], ["Ge", 0.1264, 0.1236, 0.2943], ["Ge", 0.3736, 0.3764, 0.2943], ["Ge", 0.1264, 0.6236, 0.2943], ["Ge", 0.3736, 0.8764, 0.2943], ["Ge", 0.6264, 0.1236, 0.2943], ["Ge", 0.8736, 0.3764, 0.2943], ["Ge", 0.6264, 0.6236, 0.2943], ["Ge", 0.8736, 0.8764, 0.2943], ["Ge", 0.0014, 0.9986, 0.2513], ["Ge", 0.2486, 0.2514, 0.2513], ["Ge", 0.0014, 0.4986, 0.2513], ["Ge", 0.2486, 0.7514, 0.2513], ["Ge", 0.5014, 0.9986, 0.2513], ["Ge", 0.7486, 0.2514, 0.2513], ["Ge", 0.5014, 0.4986, 0.2513], ["Ge", 0.7486, 0.7514, 0.2513], ["Ge", 0.3736, 0.1236, 0.2092], ["Ge", 0.3736, 0.6236, 0.2092], ["Ge", 0.8736, 0.1236, 0.2092], ["Ge", 0.8736, 0.6236, 0.2092], ["Si", 0.1264, 0.3764, 0.2092], ["Si", 0.1264, 0.8764, 0.2092], ["Si", 0.6264, 0.3764, 0.2092], ["Si", 0.6264, 0.8764, 0.2092], ["Si", 0.2486, 0.9986, 0.1681], ["Si", 0.2486, 0.4986, 0.1681], ["Si", 0.7486, 0.9986, 0.1681], ["Si", 0.7486, 0.4986, 0.1681], ["Ge", 0.0014, 0.2514, 0.1681], ["Ge", 0.0014, 0.7514, 0.1681], ["Ge", 0.5014, 0.2514, 0.1681], ["Ge", 0.5014, 0.7514, 0.1681], ["Ge", 0.1264, 0.1236, 0.1261], ["Ge", 0.3736, 0.3764, 0.1261], ["Ge", 0.1264, 0.6236, 0.1261], ["Ge", 0.3736, 0.8764, 0.1261], ["Ge", 0.6264, 0.1236, 0.1261], ["Ge", 0.8736, 0.3764, 0.1261], ["Ge", 0.6264, 0.6236, 0.1261], ["Ge", 0.8736, 0.8764, 0.1261], ["Ge", 0.9987, 0.0006, 0.0811], ["Ge", 0.2458, 0.2558, 0.0811], ["Ge", 0.0016, 0.5005, 0.0834], ["Ge", 0.2491, 0.751, 0.0843], ["Ge", 0.4981, 0.0015, 0.0834], ["Ge", 0.7503, 0.2513, 0.0816], ["Ge", 0.4997, 0.5012, 0.0811], ["Ge", 0.7476, 0.7524, 0.0804], ["Ge", 0.3713, 0.1234, 0.0399], ["Ge", 0.363, 0.6235, 0.0401], ["Ge", 0.8716, 0.1246, 0.0368], ["Ge", 0.8847, 0.6286, 0.0395], ["Si", 0.1218, 0.3838, 0.0393], ["Si", 0.1331, 0.8774, 0.0423], ["Si", 0.6348, 0.3859, 0.0392], ["Si", 0.6158, 0.8794, 0.04], ["Si", 0.2618, 0.9833, 0.9988], ["Si", 0.2227, 0.5231, 0.9955], ["Si", 0.721, 0.0127, 0.9982], ["Si", 0.7746, 0.4988, 0.9972], ["Ge", 0.9798, 0.2794, 0.9914], ["Ge", 0.0373, 0.735, 0.9982], ["Ge", 0.5223, 0.2364, 0.0007], ["Ge", 0.4585, 0.7806, 0.9993], ["La", 0.5968, 0.5134, 0.7606], ["O", 0.8651, 0.6775, 0.6276], ["O", 0.3594, 0.5408, 0.6147], ["La", 0.9521, 0.6666, 0.7515], ["O", 0.2638, 0.8142, 0.6963], ["O", 0.6514, 0.1159, 0.8802], ["O", 0.1532, 0.6365, 0.8816], ["O", 0.8017, 0.7245, 0.4685], ["O", 0.4321, 0.7835, 0.7814], ["Y", 0.7233, 0.2219, 0.7732], ["O", 0.1643, 0.9478, 0.8057], ["O", 0.4089, 0.7485, 0.5456], ["Y", 0.0222, 0.0054, 0.9311], ["La", 0.9058, 0.4786, 0.6035], ["Y", 0.2056, 0.405, 0.6342], ["La", 0.0596, 0.7939, 0.8409], ["O", 0.4903, 0.7164, 0.95], ["N", 0.0877, 0.0325, 0.4685], ["N", 0.7258, 0.2837, 0.4829], ["La", 0.0354, 0.2372, 0.8402], ["La", 0.6922, 0.2857, 0.6654], ["Y", 0.8099, 0.7733, 0.9216], ["Y", 0.2425, 0.9098, 0.4835], ["O", 0.4276, 0.9524, 0.6228], ["O", 0.7925, 0.0864, 0.6547], ["O", 0.0496, 0.9479, 0.6309], ["Y", 0.9817, 0.6951, 0.4982], ["O", 0.605, 0.7747, 0.6166], ["O", 0.1035, 0.597, 0.7057], ["O", 0.7188, 0.5836, 0.9626], ["O", 0.4848, 0.6496, 0.7021], ["O", 0.8983, 0.8137, 0.8011], ["O", 0.9251, 0.828, 0.5432], ["La", 0.3687, 0.2726, 0.7501], ["O", 0.1079, 0.5042, 0.587], ["O", 0.1542, 0.7584, 0.5193], ["O", 0.6422, 0.4025, 0.8983], ["Y", 0.2943, 0.7087, 0.9214], ["O", 0.6231, 0.5809, 0.5368], ["La", 0.8357, 0.9952, 0.7153], ["O", 0.5725, 0.2918, 0.5571], ["N", 0.1335, 0.6258, 0.9714], ["O", 0.3597, 0.8589, 0.8801], ["N", 0.3537, 0.887, 0.9745], ["N", 0.6132, 0.5919, 0.4398], ["O", 0.9032, 0.3623, 0.8785], ["O", 0.4064, 0.5819, 0.8835], ["La", 0.4531, 0.9419, 0.5521], ["O", 0.9794, 0.8211, 0.957], ["Y", 0.6297, 0.98, 0.6358], ["La", 0.5191, 0.5061, 0.9427], ["La", 0.1649, 0.9661, 0.7354], ["O", 0.2588, 0.3124, 0.6923], ["O", 0.9891, 0.1038, 0.5611], ["O", 0.2114, 0.2324, 0.6054], ["O", 0.9609, 0.4992, 0.4665], ["O", 0.0512, 0.115, 0.7078], ["La", 0.1532, 0.1863, 0.5307], ["O", 0.1348, 0.0959, 0.8836], ["O", 0.4381, 0.9766, 0.4752], ["N", 0.251, 0.0109, 0.541], ["Y", 0.529, 0.4704, 0.582], ["La", 0.7673, 0.2423, 0.9207], ["O", 0.6714, 0.0303, 0.7708], ["O", 0.6604, 0.9958, 0.568], ["La", 0.3959, 0.7468, 0.6403], ["O", 0.2767, 0.245, 0.4754], ["O", 0.5743, 0.3127, 0.7346], ["La", 0.4543, 0.6264, 0.4911], ["Y", 0.7607, 0.4902, 0.8567], ["La", 0.7545, 0.7486, 0.5658], ["La", 0.5059, 0.7277, 0.8428], ["O", 0.3289, 0.7583, 0.4509], ["O", 0.3864, 0.4815, 0.7786], ["O", 0.8269, 0.2808, 0.5993], ["O", 0.5861, 0.1356, 0.4424], ["O", 0.2042, 0.7596, 0.6058], ["O", 0.9168, 0.9087, 0.8842], ["Y", 0.0888, 0.9062, 0.5679], ["La", 0.0402, 0.315, 0.7211], ["O", 0.1363, 0.3341, 0.7879], ["O", 0.6315, 0.1226, 0.9799], ["O", 0.833, 0.2505, 0.7223], ["O", 0.1708, 0.3722, 0.8789], ["O", 0.1111, 0.6483, 0.4354], ["Y", 0.29, 0.0262, 0.849], ["La", 0.5118, 0.9255, 0.7385], ["O", 0.8761, 0.5808, 0.5411], ["O", 0.1827, 0.0641, 0.9677], ["O", 0.3862, 0.4769, 0.5314], ["O", 0.7767, 0.576, 0.7299], ["La", 0.777, 0.9632, 0.833], ["O", 0.3526, 0.0677, 0.721], ["La", 0.6897, 0.6719, 0.6718], ["O", 0.0188, 0.3597, 0.6539], ["La", 0.2397, 0.5024, 0.8307], ["O", 0.9304, 0.1618, 0.9502], ["O", 0.539, 0.1574, 0.6525], ["O", 0.6526, 0.8398, 0.8811], ["La", 0.7607, 0.4952, 0.49], ["O", 0.1359, 0.6517, 0.7931], ["O", 0.3067, 0.4707, 0.9593], ["La", 0.986, 0.1471, 0.6298], ["La", 0.7636, 0.1667, 0.5483], ["Y", 0.0358, 0.4994, 0.9123], ["O", 0.8521, 0.3862, 0.9767], ["O", 0.885, 0.6197, 0.8891], ["La", 0.3399, 0.122, 0.6506], ["O", 0.4782, 0.2905, 0.9526], ["O", 0.6661, 0.4748, 0.6331], ["O", 0.3888, 0.166, 0.8132], ["O", 0.6559, 0.6108, 0.8196], ["La", 0.0592, 0.7522, 0.6558], ["La", 0.255, 0.251, 0.933], ["La", 0.4811, 0.2795, 0.4972], ["O", 0.7433, 0.9384, 0.9571], ["La", 0.2955, 0.6489, 0.7378], ["O", 0.0766, 0.3409, 0.953], ["La", 0.517, 0.2535, 0.8589], ["La", 0.5252, 0.9655, 0.9213], ["N", 0.6681, 0.8858, 0.695], ["Y", 0.2467, 0.6201, 0.5622], ["O", 0.867, 0.1443, 0.8144], ["O", 0.3973, 0.1182, 0.8968], ["O", 0.6653, 0.3577, 0.815], ["O", 0.9867, 0.843, 0.7166], ["N", 0.4197, 0.4102, 0.442]]}, "structure_after_r2scan": {"lattice_angstrom": [[11.229, 0.0, 0.0], [0.0, 11.229, 0.0], [0.0, 0.0, 33.391]], "sites_fractional": [["Ge", 0.0264, 0.9967, 0.4217], ["Ge", 0.2967, 0.3075, 0.4265], ["Ge", 0.0177, 0.5313, 0.4183], ["Ge", 0.238, 0.7259, 0.4093], ["Ge", 0.5007, 0.0117, 0.4235], ["Ge", 0.7311, 0.2305, 0.4288], ["Ge", 0.5169, 0.4901, 0.4081], ["Ge", 0.7167, 0.7078, 0.4229], ["Ge", 0.3662, 0.1331, 0.3814], ["Ge", 0.3768, 0.6107, 0.3705], ["Ge", 0.8743, 0.1172, 0.3855], ["Ge", 0.8669, 0.6245, 0.3762], ["Si", 0.1355, 0.3839, 0.3828], ["Si", 0.1307, 0.877, 0.3736], ["Si", 0.6433, 0.3607, 0.3742], ["Si", 0.6221, 0.8704, 0.3841], ["Si", 0.2527, 0.0051, 0.336], ["Si", 0.2445, 0.493, 0.3339], ["Si", 0.7481, 0.9954, 0.3402], ["Si", 0.7514, 0.4959, 0.3347], ["Ge", 0.0027, 0.2507, 0.3414], ["Ge", 0.9985, 0.7514, 0.3355], ["Ge", 0.5011, 0.2462, 0.3364], ["Ge", 0.5023, 0.755, 0.3367], ["Ge", 0.1264, 0.1236, 0.2943], ["Ge", 0.3736, 0.3764, 0.2943], ["Ge", 0.1264, 0.6236, 0.2943], ["Ge", 0.3736, 0.8764, 0.2943], ["Ge", 0.6264, 0.1236, 0.2943], ["Ge", 0.8736, 0.3764, 0.2943], ["Ge", 0.6264, 0.6236, 0.2943], ["Ge", 0.8736, 0.8764, 0.2943], ["Ge", 0.0014, 0.9986, 0.2513], ["Ge", 0.2486, 0.2514, 0.2513], ["Ge", 0.0014, 0.4986, 0.2513], ["Ge", 0.2486, 0.7514, 0.2513], ["Ge", 0.5014, 0.9986, 0.2513], ["Ge", 0.7486, 0.2514, 0.2513], ["Ge", 0.5014, 0.4986, 0.2513], ["Ge", 0.7486, 0.7514, 0.2513], ["Ge", 0.3736, 0.1236, 0.2092], ["Ge", 0.3736, 0.6236, 0.2092], ["Ge", 0.8736, 0.1236, 0.2092], ["Ge", 0.8736, 0.6236, 0.2092], ["Si", 0.1264, 0.3764, 0.2092], ["Si", 0.1264, 0.8764, 0.2092], ["Si", 0.6264, 0.3764, 0.2092], ["Si", 0.6264, 0.8764, 0.2092], ["Si", 0.2486, 0.9986, 0.1681], ["Si", 0.2486, 0.4986, 0.1681], ["Si", 0.7486, 0.9986, 0.1681], ["Si", 0.7486, 0.4986, 0.1681], ["Ge", 0.0014, 0.2514, 0.1681], ["Ge", 0.0014, 0.7514, 0.1681], ["Ge", 0.5014, 0.2514, 0.1681], ["Ge", 0.5014, 0.7514, 0.1681], ["Ge", 0.1264, 0.1236, 0.1261], ["Ge", 0.3736, 0.3764, 0.1261], ["Ge", 0.1264, 0.6236, 0.1261], ["Ge", 0.3736, 0.8764, 0.1261], ["Ge", 0.6264, 0.1236, 0.1261], ["Ge", 0.8736, 0.3764, 0.1261], ["Ge", 0.6264, 0.6236, 0.1261], ["Ge", 0.8736, 0.8764, 0.1261], ["Ge", 0.9981, 0.0007, 0.0816], ["Ge", 0.2456, 0.2557, 0.082], ["Ge", 0.001, 0.5012, 0.0836], ["Ge", 0.249, 0.7512, 0.0846], ["Ge", 0.4984, 0.0004, 0.084], ["Ge", 0.7511, 0.2491, 0.0825], ["Ge", 0.4985, 0.5012, 0.0818], ["Ge", 0.7473, 0.7521, 0.0812], ["Ge", 0.3691, 0.1211, 0.0412], ["Ge", 0.3621, 0.6227, 0.04], ["Ge", 0.8701, 0.1227, 0.0367], ["Ge", 0.8813, 0.628, 0.0397], ["Si", 0.1222, 0.383, 0.0397], ["Si", 0.1316, 0.8775, 0.0429], ["Si", 0.6326, 0.3817, 0.041], ["Si", 0.6147, 0.8769, 0.0403], ["Si", 0.2612, 0.9827, 0.9996], ["Si", 0.2194, 0.5243, 0.9961], ["Si", 0.7176, 0.0125, 0.9991], ["Si", 0.7697, 0.4928, 0.9995], ["Ge", 0.9797, 0.278, 0.9925], ["Ge", 0.0344, 0.7361, 0.999], ["Ge", 0.5187, 0.2346, 0.0027], ["Ge", 0.4573, 0.7803, 0.9993], ["La", 0.6005, 0.5181, 0.7621], ["O", 0.8547, 0.6829, 0.6264], ["O", 0.3551, 0.5539, 0.6179], ["La", 0.958, 0.6674, 0.748], ["O", 0.2927, 0.8234, 0.7025], ["O", 0.6524, 0.1176, 0.8811], ["O", 0.1495, 0.6386, 0.8812], ["O", 0.7929, 0.7299, 0.4692], ["O", 0.4402, 0.7772, 0.7829], ["Y", 0.7224, 0.2188, 0.7744], ["O", 0.1693, 0.9527, 0.8043], ["O", 0.3953, 0.7694, 0.537], ["Y", 0.0244, 0.004, 0.9314], ["La", 0.8947, 0.4832, 0.6032], ["Y", 0.1952, 0.4331, 0.6415], ["La", 0.0655, 0.7984, 0.8386], ["O", 0.4886, 0.7166, 0.9499], ["N", 0.0776, 0.9976, 0.4702], ["N", 0.7338, 0.2783, 0.4806], ["La", 0.0317, 0.2364, 0.8421], ["La", 0.6939, 0.2924, 0.6671], ["Y", 0.8118, 0.7786, 0.921], ["Y", 0.2525, 0.9096, 0.4872], ["O", 0.4289, 0.9649, 0.6256], ["O", 0.7917, 0.0931, 0.6553], ["O", 0.0354, 0.9523, 0.6272], ["Y", 0.9748, 0.7071, 0.4976], ["O", 0.5965, 0.7821, 0.6145], ["O", 0.1201, 0.5983, 0.6984], ["O", 0.7073, 0.573, 0.9653], ["O", 0.4934, 0.6405, 0.7051], ["O", 0.9049, 0.8139, 0.7983], ["O", 0.9148, 0.8389, 0.5425], ["La", 0.375, 0.2743, 0.7503], ["O", 0.0962, 0.5418, 0.5971], ["O", 0.1458, 0.7674, 0.5214], ["O", 0.6382, 0.3992, 0.8995], ["Y", 0.292, 0.7073, 0.9216], ["O", 0.6113, 0.5794, 0.5365], ["La", 0.8348, 0.9932, 0.7146], ["O", 0.5507, 0.2943, 0.5506], ["N", 0.1291, 0.6265, 0.9726], ["O", 0.3547, 0.8585, 0.8803], ["N", 0.3543, 0.8881, 0.9751], ["N", 0.6134, 0.5885, 0.44], ["O", 0.9019, 0.3616, 0.8802], ["O", 0.4028, 0.5818, 0.8841], ["La", 0.4545, 0.95, 0.5547], ["O", 0.9779, 0.823, 0.9577], ["Y", 0.6301, 0.9891, 0.6356], ["La", 0.5132, 0.5044, 0.9434], ["La", 0.1684, 0.9658, 0.7341], ["O", 0.2537, 0.327, 0.6962], ["O", 0.9977, 0.1145, 0.5593], ["O", 0.2103, 0.2581, 0.6086], ["O", 0.9579, 0.51, 0.4664], ["O", 0.0577, 0.1163, 0.7048], ["La", 0.1738, 0.2067, 0.5371], ["O", 0.137, 0.0944, 0.8842], ["O", 0.4445, 0.9985, 0.474], ["N", 0.2586, 0.0278, 0.5434], ["Y", 0.5143, 0.4684, 0.58], ["La", 0.7667, 0.2415, 0.923], ["O", 0.6701, 0.0277, 0.7717], ["O", 0.6665, 0.9989, 0.5677], ["La", 0.3938, 0.7572, 0.6425], ["O", 0.27, 0.2445, 0.4746], ["O", 0.5793, 0.3155, 0.7349], ["La", 0.4453, 0.6229, 0.4899], ["Y", 0.7596, 0.4885, 0.8588], ["La", 0.7442, 0.7532, 0.5639], ["La", 0.5058, 0.7265, 0.8446], ["O", 0.3301, 0.7689, 0.4496], ["O", 0.3881, 0.48, 0.7808], ["O", 0.8295, 0.2806, 0.5949], ["O", 0.6023, 0.1309, 0.4361], ["O", 0.2127, 0.781, 0.6073], ["O", 0.9205, 0.9066, 0.8834], ["Y", 0.0791, 0.9245, 0.5642], ["La", 0.0386, 0.3126, 0.7229], ["O", 0.1208, 0.3434, 0.7907], ["O", 0.627, 0.1221, 0.981], ["O", 0.8342, 0.2439, 0.7242], ["O", 0.1706, 0.3709, 0.8799], ["O", 0.1116, 0.656, 0.4349], ["Y", 0.2921, 0.0283, 0.8492], ["La", 0.5064, 0.9213, 0.7379], ["O", 0.8715, 0.5868, 0.5403], ["O", 0.1824, 0.0631, 0.9683], ["O", 0.3621, 0.5026, 0.5356], ["O", 0.7782, 0.5785, 0.728], ["La", 0.7779, 0.9596, 0.8319], ["O", 0.3518, 0.0774, 0.7204], ["La", 0.6841, 0.6719, 0.6705], ["O", 0.0064, 0.3655, 0.656], ["La", 0.235, 0.5008, 0.8309], ["O", 0.9334, 0.16, 0.9507], ["O", 0.5404, 0.1719, 0.651], ["O", 0.6527, 0.8441, 0.8811], ["La", 0.7564, 0.4935, 0.4907], ["O", 0.1344, 0.6514, 0.791], ["O", 0.2997, 0.4752, 0.9585], ["La", 0.9856, 0.1554, 0.6304], ["La", 0.7848, 0.1562, 0.5448], ["Y", 0.035, 0.4996, 0.9139], ["O", 0.8502, 0.3834, 0.9788], ["O", 0.8802, 0.616, 0.893], ["La", 0.3407, 0.1375, 0.6503], ["O", 0.4668, 0.2915, 0.9562], ["O", 0.6651, 0.4755, 0.6304], ["O", 0.3874, 0.1694, 0.8135], ["O", 0.6588, 0.6111, 0.8216], ["La", 0.0498, 0.7514, 0.6486], ["La", 0.252, 0.2498, 0.9332], ["La", 0.4926, 0.2426, 0.4909], ["O", 0.7427, 0.9418, 0.9574], ["La", 0.3017, 0.6424, 0.7372], ["O", 0.0749, 0.3437, 0.9546], ["La", 0.5182, 0.2556, 0.8588], ["La", 0.5255, 0.9683, 0.9219], ["N", 0.665, 0.8884, 0.6939], ["Y", 0.2397, 0.6361, 0.5641], ["O", 0.8666, 0.1402, 0.8145], ["O", 0.3985, 0.1194, 0.8972], ["O", 0.6693, 0.358, 0.8159], ["O", 0.9893, 0.8403, 0.7126], ["N", 0.4227, 0.4039, 0.4436]]}, "definitions": "The barrier for holes is the channel's valence edge less the insulator's, and that for electrons is the insulator's conduction edge less the channel's. By our own rule, the glass's valence edge passes over one filled level for every 20 anions, which in oxides usually puts it 0.2 to 0.7 eV under the highest, and with nitrogen can put it further. Its conduction edge passes over up to as many empty levels that are spread over fewer than ten atoms.", "run_times": ["r²SCAN and HSE06 on the channel's crystal in our DFT code (8 atoms): 227 s on 16 vCPUs (AMD EPYC).", "melt, quench and vibrations of the glass with PET-MAD, 6 runs (97 atoms): 717 to 2,381 s each on 4 vCPUs (AMD EPYC, Intel Xeon).", "r²SCAN relaxation of the glass in our DFT code, 6 runs (97 atoms): 294 to 892 s each on 16 vCPUs (AMD EPYC, Intel Xeon).", "levels of the glass in our DFT code, once with HSE06 and twice with dielectric-dependent PBE0, 6 runs (97 atoms): 298 to 905 s each on 16 vCPUs (AMD EPYC, Intel Xeon).", "melt and quench of the insulator on the channel with PET-MAD, 10 runs (215 atoms): 1,024 to 1,356 s each on 16 vCPUs (AMD EPYC).", "r²SCAN relaxation of the stack in our DFT code, 10 runs (215 atoms): 287 to 851 s each on 16 vCPUs (AMD EPYC, Intel Xeon)."]}